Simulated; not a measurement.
{"formula": "Bi2Te2Se", "space_group": "R-3m", "property": "band gap under pressure", "method": {"name": "r²SCAN+rVV10, from cells of slightly less and more volume with the shape and atoms relaxed, at 0 K", "program": "dft", "known_error": "In our tests of r²SCAN on nine mostly stiff crystals without moments, the gap's dE/d ln V was on average 1.0 eV from the measured one and its dE/dP 7 meV per GPa, though a soft crystal's error per GPa can be many times that."}, "notes": ["Its molecules, chains or layers are only weakly bound to one another, so the modulus, and any slope per GPa, is rough.", "The remaining notes are on the crystal's structure and ground state.", "The ground state's two gaps alone don't show whether spin–orbit coupling has inverted the bands.", "Without spin–orbit coupling, the gap in r²SCAN+rVV10 of a compound of Pb, Bi or Po can be far wider than the real one, as it is in PbTe and Bi₂Te₃.", "With spin–orbit coupling a gap in r²SCAN+rVV10 is usually too narrow, unless the bands are inverted, so it needn't be nearer the real one than the gap without."], "caution": "Some of these results are doubtful; see the notes after them.", "structure": {"cell": {"a": 4.302, "c": 30.935}, "sites": [["Bi", "6c", 0, 0, 0.3931], ["Te", "6c", 0, 0, 0.2168], ["Se", "3a", 0, 0, 0]], "relaxed_in": "r²SCAN+rVV10", "starting_structure": "a calculated one from the Materials Project"}, "values": {"gap_slope_with_pressure_meV_per_GPa": -150, "gap_slope_with_log_volume_eV": 4.15, "least_direct_gap_slope_with_log_volume_eV": 4.15, "hydrostatic_bulk_modulus_GPa": 27.7}, "measured": ["Measured on Bi2Te2Se (alloy, R-3m): bulk modulus 38.3 GPa (synchrotron powder diffraction)."], "ground_state": {"method": "r²SCAN+rVV10", "program": "dft", "energy_above_hull_meV_per_atom": 0, "band_gap_eV": 0.54, "band_gap_with_spin_orbit_eV": 0.23, "magnetic_order": "none"}, "notes_on_the_results": {"notes": ["With 2% less and more volume (steps of 0.02 in ln V), and the shape and atoms relaxed, the pressure changes by +0.61 and −0.49 GPa, which is a bulk modulus of 27.7 GPa. Each 1% of volume changes a by 0.17% and c by 0.67%.", "The r²SCAN+rVV10 gap changes by −84 meV when squeezed and by +82 meV when stretched, so dE/d ln V is 4.15 eV and dE/dP is −149.9 meV per GPa.", "The gap stays direct, so the least direct gap has nearly the same slope.", "Spin–orbit coupling more than halves the gap in r²SCAN+rVV10, so these values, which leave it out, may be far off."]}, "run_times": {"this_property": ["r²SCAN+rVV10 relaxation in a fixed cell, 7 runs (5 atoms, 338 k-points): from 5 s (1 step) to 17 s (4 steps) on 16 vCPUs (AMD EPYC), summing to 69 s.", "r²SCAN+rVV10 single point with band energies, 3 runs (5 atoms, 147 k-points, bands at 34 k-points): 16 s each on 4 vCPUs (AMD EPYC), summing to 48 s.", "Together these used 22 vCPU-minutes."]}}